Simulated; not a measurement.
{"formula": "La[B(OH)4](SO4)·H2O", "space_group": "P-1", "property": "effective masses", "method": {"name": "r²SCAN+rVV10 without spin–orbit coupling or phonons, as the bare bands' conductivity masses, averaged over each edge's carriers at 300 K", "program": "The DFT code and BoltzTraP2 26.3.1"}, "notes": ["A carrier's mass is the harmonic mean over directions.", "The distance to the next band is the least at one k-point, among the states within 0.1 eV of the edge.", "A density-of-states mass gives the effective density of states at 300 K, and can lie under the conductivity mass where a band isn't parabolic.", "Values are capped at 50 mₑ. A heavier mass is only rough, and the interpolation's noise can make it far too light.", "Coordinates of k are in the reciprocal axes of the conventional cell.", "The remaining notes are on the crystal's structure and ground state.", "The gap in r²SCAN+rVV10 is typically 20 to 30% too narrow, by our tests."], "caution": "Some of these results are doubtful; see the notes after them.", "structure": {"cell": {"a": 6.281, "b": 6.808, "c": 8.569, "alpha": 81.69, "beta": 77.11, "gamma": 87.08}, "sites": [["La", "2i", 0.099, 0.1916, 0.2678], ["H", "2i", 0.0193, 0.7483, 0.0723], ["H", "2i", 0.162, 0.4118, 0.8989], ["H", "2i", 0.2857, 0.0685, 0.803], ["H", "2i", 0.3541, 0.5207, 0.6867], ["H", "2i", 0.4396, 0.7784, 0.9885], ["H", "2i", 0.4634, 0.1869, 0.489], ["B", "2i", 0.3998, 0.7857, 0.7563], ["S", "2i", 0.2376, 0.7224, 0.3159], ["O", "2i", 0.0965, 0.8348, 0.4399], ["O", "2i", 0.1072, 0.2872, 0.9653], ["O", "2i", 0.1321, 0.5372, 0.3106], ["O", "2i", 0.2342, 0.9455, 0.7827], ["O", "2i", 0.246, 0.8556, 0.1592], ["O", "2i", 0.2636, 0.6193, 0.7445], ["O", "2i", 0.4255, 0.1712, 0.3877], ["O", "2i", 0.4561, 0.6891, 0.349], ["O", "2i", 0.4789, 0.2547, 0.1153]], "relaxed_in": "r²SCAN+rVV10", "starting_structure": "a calculated one from the Open Quantum Materials Database"}, "values": {"electron_mass_mₑ": "over 50", "electron_masses_by_direction_mₑ": {"along b": 35, "at 9° from c": "over 50", "at 2° from the normal to the bc plane": "over 50"}, "electron_mass_within_layers_mₑ": "over 50", "electron_density_of_states_mass_mₑ": 26, "effective_density_of_conduction_states_at_300_K_per_cm3": 3.4e+21, "conduction_bottom_at": "zone-boundary point k = (0.5, 0, 0)", "distance_to_the_next_conduction_band_eV": 0.04, "hole_mass_mₑ": 18, "hole_masses_by_direction_mₑ": {"at 24° from [01−1]": 9.1, "at 12° from [011]": 26, "at 13° from the normal to the bc plane": 45}, "hole_mass_within_layers_mₑ": 17, "hole_density_of_states_mass_mₑ": 18, "effective_density_of_valence_states_at_300_K_per_cm3": 2e+21, "valence_top_at": "zone-boundary point k = (0, 0.5, 0)", "distance_to_the_next_valence_band_eV": 0.0}, "ground_state": {"method": "r²SCAN+rVV10", "program": "dft", "energy_above_hull_meV_per_atom": 0, "magnetic_order": "none"}, "notes_on_the_results": {"notes": ["Electrons, whose edge lies at the zone-boundary point k = (0.5, 0, 0): 34.9 mₑ along b, 570 at 9° from c and 2400 at 2° from the normal to the bc plane, with a harmonic mean of 97. Within the layers the mass runs from 34.9 mₑ along b to 2100 at 3° from a, with a harmonic mean of 69, or 41.1 with the heavier counted as 50. Their density-of-states mass, with all bands and valleys, is 26.3 mₑ. At the edge's own wavevector, the next band lies 0.07 eV higher. Among the states within 0.1 eV of the edge, that vertical distance falls to about 0.04 eV.", "HSE06 puts the conduction bottom at Γ, so the electrons' masses may differ from these."], "on_the_method": {"known_error": "We have no test on bands as narrow as its electrons' and holes', whose masses depend strongly on the functional, and whose real carriers often hop as small polarons."}}, "run_times": {"this_property": ["r²SCAN+rVV10 single point with band energies, 5 runs (36 atoms, 30 k-points): from 9 s (bands at 82 k-points) to 64 s (bands at 320 k-points) on 16 vCPUs, summing to 2.1 min.", "BoltzTraP2, band interpolation and Boltzmann transport (36 atoms, 22 bands, 415 irreducible k-points): 9 s on 4 vCPUs (AMD EPYC).", "Together these used 34 vCPU-minutes."]}}